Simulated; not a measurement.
{"formula": "Y2TiO5", "space_group": "Pnma", "property": "relaxed structure and formation energy", "method": {"name": "r²SCAN", "program": "dft", "known_error": "On oxides and halides in our tests, it missed measured formation enthalpies by 0.07 eV per atom and volumes by 1% on average. Its competing phases and elements may have used one too. Put on one zero, their energies agreed within 0.13 meV per atom in nine of ten, but about one magnetic run in fifty ended in another state."}, "notes": ["A learned potential took the relaxation's first steps, and DFT finished it. No distortion of lower symmetry was looked for, except any that an order of spins or orbitals brings, so the crystal may be unstable against one.", "The hull is built from a list of measured and predicted phases of these elements, in the same method. Most of those were relaxed by a learned potential and then loosely by DFT, which in a few left the potential's cell as it was.", "In our tests the cohesive energies of 22 transition metals missed by 0.4 eV per atom on average, and a compound carries its elements' errors in proportion.", "A label such as Y1 counts that element's sites, in the structure's order.", "The formation energy is relative to hcp Y (ferromagnetic in r²SCAN, unlike the real metal; the moments lower that metal by about 40 meV per Y atom), ω-Ti (lower in r²SCAN than its usual form) and O₂ molecules.", "In a wide-gap oxide of Ti, V, Nb, Ta, Mo or W, the gap in r²SCAN is typically 0 to 15% below the measured edge of absorption, by our tests."], "values": {"formation_energy_eV_per_atom": -3.742, "energy_above_hull_meV_per_atom": 0, "cohesive_energy_eV_per_atom": 7.13, "band_gap_eV": 3.86, "gap_is_direct": false, "least_direct_gap_eV": 4.02, "density_g_per_cm3": 4.74, "volume_Å3_per_atom": 13.39, "magnetic_order": "none", "dimensions_of_bonding": 3, "is_polar": false, "nearest_neighbours_Å": {"Ti–O": 1.77, "Y–O": 2.27}, "neighbours": {"Y1 and Y2": "7 O at 2.27 to 2.38 Å", "Ti": "5 O (1 at 1.77, 2 at 1.90 and 2 at 1.95 Å) [TiO₅ square pyramid]", "O1": "1 Ti at 1.77 Å and 2 Y at 2.37 Å", "O2 and O3": "1 Ti at 1.90 Å and 3 Y at 2.27 to 2.34 Å", "O4": "2 Ti at 1.95 Å (142° apart) and 2 Y at 2.36 and 2.38 Å", "O5": "4 Y (1 at 2.30, 1 at 2.33 and 2 at 2.35 Å)"}, "shortest_distances_of_other_pairs_Å": {"Y–Ti": 3.34, "Y–Y": 3.6, "Ti–Ti": 3.69}, "lowest_mixture_of_other_formulas": [{"formula": "Y2Ti2O7", "space_group": "P2_1", "share_of_atoms": 0.688, "formation_energy_eV_per_atom": -3.655, "structure_is_by_analogy": true}, {"formula": "Y2O3", "space_group": "Ia-3", "share_of_atoms": 0.312, "formation_energy_eV_per_atom": -3.871, "structure_is_from": "the Materials Project"}], "energy_above_that_mixture_meV_per_atom": -20}, "structure": {"cell": {"a": 10.34, "b": 3.687, "c": 11.242}, "sites": [["Y", "4c", 0.1158, 0.25, 0.2232], ["Y", "4c", 0.1363, 0.25, 0.5563], ["Ti", "4c", 0.1735, 0.25, 0.8809], ["O", "4c", 0.0063, 0.25, 0.846], ["O", "4c", 0.2248, 0.25, 0.0429], ["O", "4c", 0.256, 0.25, 0.7299], ["O", "4c", 0.2653, 0.25, 0.3836], ["O", "4c", 0.4944, 0.25, 0.1052]], "relaxed_in": "r²SCAN", "before_relaxation": {"source": "a calculated one from the Materials Project", "space_group": "Pnma", "cell": {"a": 10.356, "b": 3.685, "c": 11.25}, "sites": [["Y", "4c", 0.1152, 0.25, 0.2228], ["Y", "4c", 0.1361, 0.25, 0.5565], ["Ti", "4c", 0.1742, 0.25, 0.8806], ["O", "4c", 0.0064, 0.25, 0.8453], ["O", "4c", 0.2245, 0.25, 0.0429], ["O", "4c", 0.2564, 0.25, 0.7292], ["O", "4c", 0.264, 0.25, 0.3833], ["O", "4c", 0.4938, 0.25, 0.1051]]}}, "notes_on_the_results": {"notes": ["Through its 7 O, Y1 shares edges with 5 Y and 2 Ti, and corners with 2 Y and 3 Ti. Through its 7 O, Y2 shares edges with 7 Y and 2 Ti, and corners with 2 Y and 1 Ti. Through its 5 O, Ti shares edges with 4 Y, and corners with 4 Y and 2 Ti (Ti–O–Ti 142°).", "The Y₂Ti₂O₇ in the mixture lies 9 meV per atom below a measured form, which is in space group Fd-3m (COD 4030878).", "Learned potentials relaxed some other structures of this formula and put them higher, and DFT didn't calculate them. The nearest are in space groups C2/c and Cmcm, and are estimated to lie about 100 and 110 meV per atom higher.", "The relaxed crystal is itself among the listed phases, one from the Materials Project, and the Materials Project or the COD lists a sample in its space group.", "No moments survive from a start with parallel spins.", "The band gap is indirect, from a point near k = (0, 0.38, 0) to Γ. The least direct gap lies at Γ. Here k is in the reciprocal axes of the conventional cell."]}, "run_times": {"relaxation_and_ground_state": ["The learned potential PET-MAD, first guess at the structure, which DFT may not use (32 atoms): 10 s on 4 vCPUs (AMD EPYC).", "r²SCAN single point (32 atoms, 24 k-points, spin-polarised): 29 s on 4 vCPUs (AMD EPYC).", "r²SCAN single point (32 atoms, 90 k-points): 16 s on 16 vCPUs (AMD EPYC).", "r²SCAN relaxation (32 atoms, 24 k-points, 5 steps): 8 s on 16 vCPUs (AMD EPYC).", "r²SCAN single point with band energies, 2 runs (32 atoms, 24 k-points): 9 s (bands at 17 k-points) and 16 s (bands at 63 k-points) on 16 vCPUs (AMD EPYC).", "r²SCAN single point with band energies (32 atoms, 24 k-points, bands at 7 k-points): 15 s on 4 vCPUs (AMD EPYC).", "Together these used 17 vCPU-minutes."]}}